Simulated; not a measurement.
{"formula": "La2AgCuO2Te2", "space_group": "P-4m2", "property": "electronic permittivity and Born charges", "method": {"name": "HSE06 perturbation theory, with the ions held, on the structure from r²SCAN", "program": "dft", "known_error": "In our tests of HSE06 on 19 crystals without moments, the electronic permittivity was typically 2% from the measured one, and at worst 35% too low."}, "notes": ["The indices and the reflectance, at normal incidence, hold well below the gap and above the vibrations, and the polarisability is by Clausius and Mossotti's relation. A single permittivity is a mean over directions, and the single index and the reflectance follow from the mean electronic permittivity. The principal indices are listed lowest first, and the birefringence is their spread.", "Tensors have x along a and y in the plane of a and b, and a Born tensor is that of the atom at its site's listed position, with a row for each direction of the field. An element's sites are numbered in the structure's order.", "The structure's stability wasn't tested in HSE06.", "The values leave out spin–orbit coupling.", "The remaining notes are on the crystal's structure and ground state.", "r²SCAN puts Cu's and Ag's filled d levels too high, so such a compound's gap is typically 0.6 to 1.1 eV too narrow, and can close.", "With spin–orbit coupling a gap in r²SCAN is usually too narrow, so it needn't be nearer the real one than the gap without."], "caution": "Some of these results are doubtful; see the notes after them.", "values": {"electronic_permittivity": 7.1, "refractive_index": 2.66, "principal_refractive_indices": [2.583, 2.704, 2.704], "birefringence": 0.121, "reflectance_below_the_gap": 0.206, "electronic_polarisability_Å3_per_formula_unit": 27.5, "electronic_permittivity_tensor": [[7.31, 0, 0], [0, 7.31, 0], [0, 0, 6.67]], "born_charges_e": [{"site": "Ag", "mean": 0.86, "tensor": [[0.93, 0, 0], [0, 0.93, 0], [0, 0, 0.71]]}, {"site": "La", "mean": 4.73, "tensor": [[4.6, 0, 0], [0, 4.62, 0], [0, 0, 4.96]]}, {"site": "Cu", "mean": 1.03, "tensor": [[1.1, 0, 0], [0, 1.1, 0], [0, 0, 0.89]]}, {"site": "O1", "mean": -3.41, "tensor": [[-3.2, 0, 0], [0, -3.2, 0], [0, 0, -3.82]]}, {"site": "O2", "mean": -3.41, "tensor": [[-3.2, 0, 0], [0, -3.2, 0], [0, 0, -3.83]]}, {"site": "Te", "mean": -2.26, "tensor": [[-2.5, 0, 0], [0, -2.35, 0], [0, 0, -1.93]]}]}, "structure": {"cell": {"a": 4.21, "c": 9.703}, "sites": [["Ag", "1a", 0, 0, 0], ["La", "2g", 0, 0.5, 0.3793], ["Cu", "1b", 0.5, 0.5, 0], ["O", "1c", 0.5, 0.5, 0.5], ["O", "1d", 0, 0, 0.5], ["Te", "2g", 0, 0.5, 0.8127]], "relaxed_in": "r²SCAN", "starting_structure": "a calculated one from the Open Quantum Materials Database"}, "ground_state": {"method": "r²SCAN", "program": "dft", "energy_above_hull_meV_per_atom": 29, "magnetic_order": "none"}, "notes_on_the_results": {"notes": ["Those differ slightly, which adds to the error of any difference between the runs, and can by itself fail a check.", "The field's first k-mesh was too coarse, so HSE06's response is from a finer one."]}, "run_times": {"this_property": ["HSE06 single point (8 atoms, 32 k-points): 15 s on 16 vCPUs (AMD EPYC).", "HSE06 DFPT permittivity and Born charges with their ground state (8 atoms, 32 k-points): 4.1 min on 16 vCPUs (AMD EPYC).", "r²SCAN DFPT permittivity and Born charges with their ground state (8 atoms, 32 k-points): 52 s on 4 vCPUs (AMD EPYC).", "r²SCAN DFPT permittivity and Born charges with their ground state (8 atoms, 100 k-points, further k-points of its own for the field's response): 76 s on 4 vCPUs (AMD EPYC).", "HSE06 DFPT permittivity and Born charges with their ground state (8 atoms, 147 k-points, further k-points of its own for the field's response): 1.9 min on 32 vCPUs (AMD EPYC).", "Together these used 2.3 vCPU-hours."]}}